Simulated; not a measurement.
{"material": "MnSi on ZnO(0001)", "family": "contacts to zinc oxide and gallium oxide", "design": {"semiconductor": "ZnO", "face": "(0001)", "contact": "MnSi"}, "name": "MnSi on ZnO(0001)", "semiconductor": "ZnO", "semiconductor_face": "(0001)", "contact": "MnSi", "contact_structure": "FeSi type", "contact_space_group": "P2_13", "spin": "collinear, started from parallel moments", "terminating_element": null, "segregated_element": null, "method": "Periodic cells of alternating semiconductor and contact, each with two interfaces and its own orientation of the contact, which takes the strain. The learned potential PET-MAD chose each cell's endings and arrangement. Our DFT code then relaxed all but the semiconductor's middle in r²SCAN (PAW, 480 eV). A barrier joins r²SCAN's Fermi level to the bulk's HSE06 band edges through the electrostatic potential in that middle, with spin–orbit coupling in the valence edge. It is the named face's, and the interface energy is the mean of that face's and the opposite one's. The interface energy is against the bulk semiconductor and the strained contact, whose strain energy is r²SCAN's, at the chemical potentials given, which are in the middle of any range that is left free, and against the pure element for any added atoms. What any stress in that crystal adds to their difference is taken out. The comparison with measurements doesn't test that strain energy. The interface energy with no reservoir has each cell at the potentials that favour it least, of those that the two crystals allow. A relaxation has settled once its forces are under 0.12 eV/Å and the next step promises under 0.03 eV, or once they are under 0.35 eV/Å and two steps have gained under 0.03 eV.", "check_against_measurements": {"summary": "This method failed its comparison with measurements on such contacts. Against published electron barriers of 28 contacts on ZnO and β-Ga₂O₃, it was 0.57 eV off (root mean square), and 0.28 eV too low on average. The difference between two contacts was 0.75 eV off, which is worse than the 0.25 eV of predicting none, as it makes barriers vary with the metal far more than measured ones do. Compounds and interface energies are unchecked. That comparison came before the search was made to favour stoichiometric faces, and a rerun of most of its cases was still worse than predicting none. The calculated gaps of ZnO and β-Ga₂O₃ are only 2.50 and 4.19 eV, against a measured 3.35 (as quoted in Allen's thesis, University of Canterbury, 2008) and 4.88 (as quoted by Mock et al., Physical Review B 96, 245205, 2017), so hole barriers are probably too low. So these values are this method's, and aren't known to be a real contact's.", "properties": {}}, "notes": ["with one cell, the barrier is that of the arrangement found, and another search could give a different one", "on this polar face the barrier is rough, as the potential's slope in the semiconductor's middle is followed in a straight line to the face", "manganese's chemical potential is against its body-centred cubic crystal with parallel spins, and not the real α-Mn", "every interface is clean and at 0 K; the search lets the outer 3 to 4 Å of each crystal mix, which for a reactive metal can take up most or all of the contact, as that may be only 11 Å thick", "the search is short and can miss the lowest arrangement, and the barriers have no image lowering or band bending", "the k-mesh is shifted to leave out the zone's centre, so states at a band's very edge aren't sampled; a negative barrier means that the Fermi level lies in the band, and its size is rough", "VASP supplied the band edges' small steps from the k-mesh to the true extrema, and the spin–orbit shift", "in choosing the cells, any more or less O than a stoichiometric face has was priced at whichever end of the semiconductor's range of chemical potentials favours it least", "the search could add or remove outer atoms, so the element that meets the contact needn't be the one that usually ends this face"], "caution": "Some of these results are doubtful; see the notes after them.", "electron_barrier_eV": -0.54, "hole_barrier_eV": 3.04, "hse06_band_gap_eV": 2.5, "interface_energy_J_per_m2": 1.75, "interface_energy_with_no_reservoir_J_per_m2": 1.75, "values_are": "means over the cells", "cells_without_a_result": 0, "barrier_standard_error_eV": 0.27, "barrier_standard_error_is": "from the 0.27 eV by which such a contact's cells usually scatter", "chemical_potentials_against_the_elements_eV": {"Zn": -1.64, "O": -1.64, "Mn": -0.46, "Si": -0.46}, "cells": [{"contact_face": "(111)", "contact_strains_percent": [0.5, 0.5], "area_angstrom2": 36.3, "formula": "Mn23O35Si23Zn35", "electron_barrier_eV": -0.54, "hole_barrier_eV": 3.04, "interface_energy_J_per_m2": 1.75, "rough_electron_barrier_at_the_opposite_face_eV": 0.71, "k_mesh": [6, 6, 1], "largest_force_eV_per_angstrom": 0.084, "relaxation_settled": true, "thickest_mixed_layer_angstrom": 0.0, "contact_atoms": 46, "contact_atoms_over_3.6_angstrom_from_the_semiconductors": 34, "structure_from_the_learned_potential": {"lattice_angstrom": [[6.478, 0.0, 0.0], [-3.239, 5.61, 0.0], [-0.023, 1.87, 37.737]], "species": ["Si", "Si", "Si", "Mn", "Mn", "Mn", "Si", "Mn", "Si", "Si", "Si", "Mn", "Mn", "Mn", "O", "O", "O", "O", "Zn", "Zn", "Zn", "Zn", "O", "O", "O", "O", "Zn", "Zn", "Zn", "Zn", "O", "O", "O", "O", "Zn", "Zn", "Zn", "Zn", "O", "O", "O", "O", "Zn", "Zn", "Zn", "Zn", "O", "O", "O", "O", "Zn", "Zn", "Zn", "Zn", "O", "O", "O", "O", "Zn", "Zn", "Zn", "Zn", "O", "O", "O", "O", "Zn", "Zn", "Zn", "Zn", "Zn", "O", "Zn", "Zn", "O", "O", "O", "Zn", "Zn", "Zn", "Zn", "O", "O", "O", "Si", "Si", "Si", "Mn", "Mn", "Mn", "Si", "Mn", "Si", "Si", "Si", "Mn", "Mn", "Mn", "Si", "Mn", "Si", "Si", "Si", "Mn", "Mn", "Mn", "Si", "Mn", "Si", "Si", "Si", "Mn", "Mn", "Mn", "Si", "Mn"], "cartesian_positions_angstrom": [[1.012, 2.476, -15.798], [-2.636, 5.232, -15.802], [3.278, 0.69, -15.801], [5.643, 1.362, -15.063], [3.237, 2.844, -15.057], [-0.751, 4.189, -15.059], [1.629, 4.673, -14.094], [1.639, 0.926, -13.739], [-0.036, 2.735, -13.33], [-2.346, 4.197, -13.326], [4.032, 1.48, -13.32], [-0.221, 5.093, -12.615], [6.136, 0.447, -12.609], [2.188, 2.873, -12.609], [-0.067, 5.46, -10.764], [6.387, 0.134, -10.762], [1.787, 2.82, -10.761], [4.857, 2.805, -10.54], [0.056, 2.011, -10.121], [-1.766, 4.652, -10.118], [3.334, 1.747, -10.115], [1.622, 4.674, -10.098], [1.62, 4.676, -8.161], [0.041, 1.892, -8.15], [-1.657, 4.699, -8.149], [3.239, 1.824, -8.145], [4.859, 2.805, -7.558], [6.463, 0.037, -7.491], [1.658, 2.799, -7.491], [-0.024, 5.578, -7.489], [-0.007, 0.009, -5.531], [4.857, 2.806, -5.569], [-0.003, 5.603, -5.53], [1.629, 2.808, -5.531], [1.619, 4.675, -4.895], [3.25, 1.867, -4.903], [-1.629, 4.666, -4.904], [-0.004, 1.883, -4.904], [1.619, 4.675, -2.929], [3.239, 1.87, -2.929], [-1.619, 4.675, -2.929], [0.0, 1.87, -2.929], [0.0, 0.0, -2.296], [4.858, 2.805, -2.296], [0.0, 5.61, -2.296], [1.619, 2.805, -2.296], [0.0, 0.0, -0.316], [4.858, 2.805, -0.316], [0.0, 5.61, -0.316], [1.619, 2.805, -0.316], [1.619, 4.675, 0.316], [3.239, 1.87, 0.316], [-1.619, 4.675, 0.316], [0.0, 1.87, 0.316], [1.619, 4.675, 2.296], [3.239, 1.87, 2.296], [-1.619, 4.675, 2.296], [0.0, 1.87, 2.296], [0.0, 0.0, 2.929], [4.858, 2.805, 2.929], [0.0, 5.61, 2.929], [1.619, 2.805, 2.929], [0.014, 0.01, 4.925], [4.84, 2.813, 4.924], [0.0, 5.59, 4.925], [1.618, 2.806, 4.917], [1.636, 4.675, 5.503], [3.229, 1.852, 5.501], [-1.622, 4.674, 5.547], [-0.012, 1.885, 5.501], [1.618, 2.804, 8.183], [-1.622, 4.674, 7.573], [0.052, 5.55, 8.111], [0.022, 0.08, 8.109], [3.212, 1.807, 7.498], [1.686, 4.683, 7.502], [-0.043, 1.926, 7.498], [4.777, 2.783, 8.112], [2.675, 3.883, 10.314], [2.019, 1.372, 10.326], [0.168, 3.182, 10.323], [0.106, 5.401, 10.19], [0.116, 0.202, 10.194], [4.619, 2.808, 10.197], [0.413, 5.238, 11.885], [0.108, 0.558, 11.888], [4.314, 2.614, 11.89], [2.406, 4.002, 12.752], [2.262, 1.47, 12.768], [0.16, 2.898, 12.763], [-1.634, 4.665, 13.26], [4.85, 0.926, 13.539], [3.324, 2.542, 14.512], [0.98, 4.415, 14.517], [0.526, 1.446, 14.514], [-0.913, 3.25, 15.086], [3.259, 4.762, 15.09], [2.483, 0.39, 15.085], [4.848, 0.932, 15.909], [1.608, 2.799, 16.275], [3.827, 3.382, 16.934], [-0.004, 4.425, 16.938], [1.004, 0.589, 16.937], [2.342, 5.099, 17.626], [-0.748, 2.284, 17.629], [3.234, 1.013, 17.628], [1.61, 2.8, 18.5], [-1.631, 4.67, 18.78], [0.604, 5.249, 19.436], [-0.009, 0.702, 19.436], [4.232, 2.447, 19.438], [2.342, 1.341, 20.153], [2.505, 4.164, 20.155], [-0.022, 2.892, 20.154], [-1.631, 4.67, 21.01], [4.847, 0.93, 21.351]]}, "structure_relaxed_in_r2scan": {"lattice_angstrom": [[6.478, 0.0, 0.0], [-3.239, 5.61, 0.0], [0.02, 1.902, 38.486]], "species": ["Si", "Si", "Si", "Mn", "Mn", "Mn", "Si", "Mn", "Si", "Si", "Si", "Mn", "Mn", "Mn", "O", "O", "O", "O", "Zn", "Zn", "Zn", "Zn", "O", "O", "O", "O", "Zn", "Zn", "Zn", "Zn", "O", "O", "O", "O", "Zn", "Zn", "Zn", "Zn", "O", "O", "O", "O", "Zn", "Zn", "Zn", "Zn", "O", "O", "O", "O", "Zn", "Zn", "Zn", "Zn", "O", "O", "O", "O", "Zn", "Zn", "Zn", "Zn", "O", "O", "O", "O", "Zn", "Zn", "Zn", "Zn", "Zn", "O", "Zn", "Zn", "O", "O", "O", "Zn", "Zn", "Zn", "Zn", "O", "O", "O", "Si", "Si", "Si", "Mn", "Mn", "Mn", "Si", "Mn", "Si", "Si", "Si", "Mn", "Mn", "Mn", "Si", "Mn", "Si", "Si", "Si", "Mn", "Mn", "Mn", "Si", "Mn", "Si", "Si", "Si", "Mn", "Mn", "Mn", "Si", "Mn"], "cartesian_positions_angstrom": [[0.956, 2.482, -16.127], [-2.667, 5.164, -16.123], [3.309, 0.673, -16.13], [5.588, 1.309, -15.339], [3.192, 2.865, -15.334], [-0.735, 4.153, -15.348], [1.614, 4.648, -14.508], [1.627, 0.909, -14.289], [-0.081, 2.611, -13.522], [-2.236, 4.212, -13.509], [3.925, 1.567, -13.48], [0.003, 4.938, -12.639], [5.905, 0.342, -12.661], [2.186, 3.114, -12.647], [-0.063, 5.47, -10.761], [6.385, 0.122, -10.771], [1.763, 2.815, -10.76], [4.851, 2.808, -10.466], [0.054, 1.999, -10.123], [-1.77, 4.667, -10.123], [3.317, 1.749, -10.124], [1.621, 4.673, -10.058], [1.619, 4.673, -8.115], [0.042, 1.886, -8.129], [-1.661, 4.706, -8.128], [3.229, 1.819, -8.129], [4.855, 2.805, -7.596], [6.465, 0.037, -7.484], [1.655, 2.792, -7.487], [-0.029, 5.579, -7.487], [-0.01, 0.009, -5.509], [4.854, 2.806, -5.574], [-0.008, 5.601, -5.512], [1.626, 2.806, -5.512], [1.615, 4.675, -4.905], [3.252, 1.869, -4.916], [-1.633, 4.662, -4.916], [-0.011, 1.887, -4.916], [1.619, 4.675, -2.929], [3.239, 1.87, -2.929], [-1.619, 4.675, -2.929], [0.0, 1.87, -2.929], [0.0, 0.0, -2.296], [4.858, 2.805, -2.296], [0.0, 5.61, -2.296], [1.619, 2.805, -2.296], [0.0, 0.0, -0.316], [4.858, 2.805, -0.316], [0.0, 5.61, -0.316], [1.619, 2.805, -0.316], [1.619, 4.675, 0.316], [3.239, 1.87, 0.316], [-1.619, 4.675, 0.316], [0.0, 1.87, 0.316], [1.619, 4.675, 2.296], [3.239, 1.87, 2.296], [-1.619, 4.675, 2.296], [0.0, 1.87, 2.296], [0.0, 0.0, 2.929], [4.858, 2.805, 2.929], [0.0, 5.61, 2.929], [1.619, 2.805, 2.929], [0.014, 0.021, 4.914], [4.831, 2.811, 4.915], [0.006, 5.589, 4.914], [1.617, 2.806, 4.906], [1.644, 4.674, 5.518], [3.22, 1.85, 5.522], [-1.622, 4.676, 5.547], [-0.014, 1.897, 5.521], [1.618, 2.808, 8.247], [-1.618, 4.675, 7.546], [0.066, 5.524, 8.127], [0.044, 0.099, 8.126], [3.192, 1.795, 7.506], [1.71, 4.675, 7.5], [-0.045, 1.949, 7.504], [4.752, 2.793, 8.132], [2.585, 3.984, 10.366], [2.164, 1.393, 10.366], [0.128, 3.055, 10.376], [0.14, 5.333, 10.141], [0.184, 0.258, 10.142], [4.543, 2.827, 10.148], [0.438, 5.16, 11.845], [0.199, 0.6, 11.846], [4.253, 2.669, 11.853], [2.464, 4.201, 12.79], [2.399, 1.379, 12.788], [-0.005, 2.844, 12.798], [-1.623, 4.677, 13.272], [4.874, 0.942, 13.645], [3.232, 2.596, 14.538], [1.013, 4.305, 14.551], [0.639, 1.522, 14.557], [-0.919, 3.223, 15.249], [3.264, 4.797, 15.248], [2.543, 0.398, 15.253], [4.864, 0.931, 16.064], [1.636, 2.806, 16.473], [3.868, 3.394, 17.11], [0.002, 4.44, 17.114], [1.03, 0.561, 17.112], [2.343, 5.09, 17.878], [-0.707, 2.267, 17.875], [3.257, 1.034, 17.873], [1.634, 2.792, 18.758], [-1.608, 4.671, 19.076], [0.632, 5.248, 19.731], [0.011, 0.708, 19.741], [4.253, 2.437, 19.736], [2.352, 1.334, 20.526], [2.533, 4.148, 20.515], [0.001, 2.916, 20.521], [-1.615, 4.676, 21.402], [4.878, 0.93, 21.657]]}}], "notes_on_the_results": {"notes": ["at electron barriers under 0.37 eV the Fermi level is inside r²SCAN's own conduction band, whose electrons may hold the barrier up", "the learned potential has no spin; in r²SCAN the moments were started parallel, and some may have turned over; no other start was tried, though another order may lie lower, and the real crystal may be antiferromagnetic or nonmagnetic"]}, "run_times": ["structure search with the learned potential PET-MAD (116 atoms): 868 s on 16 vCPUs (AMD EPYC).", "r²SCAN relaxation in our DFT code (116 atoms): 1,256 s on 16 vCPUs (AMD EPYC).", "r²SCAN single point in our DFT code (116 atoms): 7,690 s on 16 vCPUs (AMD EPYC).", "r²SCAN relaxation of the bulk contact, strained and unstrained, in our DFT code (8 atoms): 102 s on 4 vCPUs (AMD EPYC)."]}